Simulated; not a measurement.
{"material": "amorphous Ga₀.₉Sr₀.₁O₁.₄₅ on GaN", "family": "amorphous insulators on GaN and silicon carbide", "design": {"channel": "GaN", "host": "Ga", "guest": "Sr", "share": 0.1, "nitrogen": 0}, "what": "one periodic stack of amorphous Ga₀.₉Sr₀.₁O₁.₄₅ and GaN(0001), with two interfaces", "formula": "Ga166Sr5H18N120O83", "method": "Quenched from the melt with the learned potential PET-MAD, and partly relaxed in r²SCAN with the channel's inner planes held. The barriers use this stack's line-up, HSE06 edges for the channel, and dielectric-dependent PBE0 edges for the vibrating glass. The channel is two mirrored halves, whose backs are capped with hydrogen and face each other across a gap.", "check_against_measurements": {"summary": "Barriers for holes were compared with 18 photoemission values from three groups, mostly of simple oxides on GaN. A change of insulator within one group's values was 0.63 eV off, against 1.03 eV for predicting no change, but among the metal oxides alone it was hardly better than predicting no change. Barriers for electrons failed the same check (1.6 eV off, no better than no change), and oxynitrides, the interface's own dipole and the other properties are unchecked.", "properties": {"barrier for holes": {"bar": "missed, with an error in a change of 0.63 eV, where 0.5 was allowed and predicting no change gives 1.03", "least_change_taken_as_resolved": "0.65 eV"}}, "failed": {"barrier for electrons": "an error in a change of 1.63 eV, against a bar of 0.50 and 1.60 for predicting no change"}}, "known_limit": "Against 12 measured cases on GaN and SiC, ten of this method's conduction edges were within about 0.8 eV, as often high as low. MgO's was about 3 eV too low, and that of an oxide of Al and Ti 1.5 eV too high. So a change in the barrier for electrons between insulators was no better than predicting none.", "caveats": ["By our own rule, a cell is partly crystallised if its cations' strongest Bragg peak is over half a perfect crystal's. Glassy ones have 0.15 to 0.4 of it, and some lie between.", "The hybrid's gaps of these glasses can miss those of real films by about 2 eV either way. Silica's is 9.9 eV against a measured 8.9 (Afanas'ev and Stesmans, 2000), and MgO's barriers on GaN are 2.3 eV for holes and 0.1 for electrons, against a measured 1.2 and 2.8 (Supardan and colleagues, 2019)."], "against_photoemission": "This very pair wasn't compared. In the check's Ga₂O₃ on GaN, the insulator's conduction edge over the channel's valence edge is 0.38 eV below one group's measured value, and the barrier for holes is within 0.1 eV of one group's measured value. This design may miss by another amount.", "quench_ps": 14.1, "partly_crystallised": false, "strongest_bragg_peak_of_the_cations": 0.276, "barriers_ev": {"electrons": 0.822, "holes": 0.908}, "r2scan_gap_at_one_k_point_ev": 2.167, "largest_force_left_ev_angstrom": 0.116, "structure_from_learned_potential": {"lattice_angstrom": [[9.567, 5.524, 0.0], [-9.567, 5.524, 0.0], [0.0, 0.0, 46.451]], "sites_fractional": [["Ga", 0.9952, 0.4963, 0.6038], ["Ga", 0.1723, 0.8384, 0.6023], ["Ga", 0.9991, 0.0002, 0.6054], ["Ga", 0.1635, 0.3339, 0.6037], ["Ga", 0.3379, 0.6626, 0.6072], ["Ga", 0.3339, 0.1679, 0.6031], ["Ga", 0.5048, 0.502, 0.6032], ["Ga", 0.6684, 0.8392, 0.6037], ["Ga", 0.5001, 0.0023, 0.602], ["Ga", 0.6646, 0.3352, 0.6035], ["Ga", 0.8341, 0.6696, 0.6018], ["Ga", 0.8331, 0.1691, 0.6032], ["N", 0.1695, 0.6645, 0.5928], ["N", 0.3363, 0.0035, 0.5886], ["N", 0.1642, 0.1666, 0.5912], ["N", 0.3341, 0.4984, 0.5907], ["N", 0.4974, 0.8314, 0.5907], ["N", 0.4989, 0.3348, 0.5891], ["N", 0.6681, 0.6728, 0.5899], ["N", 0.8349, 0.0024, 0.5905], ["N", 0.6676, 0.1694, 0.5898], ["N", 0.833, 0.5018, 0.5892], ["N", 0.0029, 0.837, 0.5898], ["N", 0.9983, 0.3332, 0.5893], ["Ga", 0.1677, 0.6659, 0.5491], ["Ga", 0.3339, 0.0007, 0.5473], ["Ga", 0.1661, 0.1665, 0.5486], ["Ga", 0.3333, 0.5, 0.5485], ["Ga", 0.4994, 0.8323, 0.5484], ["Ga", 0.4999, 0.3335, 0.5477], ["Ga", 0.6666, 0.6673, 0.5479], ["Ga", 0.834, 0.0002, 0.5482], ["Ga", 0.667, 0.1674, 0.5479], ["Ga", 0.8333, 0.4998, 0.5478], ["Ga", 0.0005, 0.8343, 0.548], ["Ga", 0.9995, 0.3331, 0.5478], ["N", 0.0, 0.5, 0.5343], ["N", 0.1667, 0.8333, 0.5343], ["N", 0.0, 0.0, 0.5343], ["N", 0.1667, 0.3333, 0.5343], ["N", 0.3333, 0.6667, 0.5343], ["N", 0.3333, 0.1667, 0.5343], ["N", 0.5, 0.5, 0.5343], ["N", 0.6667, 0.8333, 0.5343], ["N", 0.5, 0.0, 0.5343], ["N", 0.6667, 0.3333, 0.5343], ["N", 0.8333, 0.6667, 0.5343], ["N", 0.8333, 0.1667, 0.5343], ["Ga", 0.0, 0.5, 0.4922], ["Ga", 0.1667, 0.8333, 0.4922], ["Ga", 0.0, 0.0, 0.4922], ["Ga", 0.1667, 0.3333, 0.4922], ["Ga", 0.3333, 0.6667, 0.4922], ["Ga", 0.3333, 0.1667, 0.4922], ["Ga", 0.5, 0.5, 0.4922], ["Ga", 0.6667, 0.8333, 0.4922], ["Ga", 0.5, 0.0, 0.4922], ["Ga", 0.6667, 0.3333, 0.4922], ["Ga", 0.8333, 0.6667, 0.4922], ["Ga", 0.8333, 0.1667, 0.4922], ["N", 0.1667, 0.6667, 0.4784], ["N", 0.3333, 1.0, 0.4784], ["N", 0.1667, 0.1667, 0.4784], ["N", 0.3333, 0.5, 0.4784], ["N", 0.5, 0.8333, 0.4784], ["N", 0.5, 0.3333, 0.4784], ["N", 0.6667, 0.6667, 0.4784], ["N", 0.8333, 1.0, 0.4784], ["N", 0.6667, 0.1667, 0.4784], ["N", 0.8333, 0.5, 0.4784], ["N", 0.0, 0.8333, 0.4784], ["N", 1.0, 0.3333, 0.4784], ["Ga", 0.1667, 0.6667, 0.4363], ["Ga", 0.3333, 1.0, 0.4363], ["Ga", 0.1667, 0.1667, 0.4363], ["Ga", 0.3333, 0.5, 0.4363], ["Ga", 0.5, 0.8333, 0.4363], ["Ga", 0.5, 0.3333, 0.4363], ["Ga", 0.6667, 0.6667, 0.4363], ["Ga", 0.8333, 1.0, 0.4363], ["Ga", 0.6667, 0.1667, 0.4363], ["Ga", 0.8333, 0.5, 0.4363], ["Ga", 0.0, 0.8333, 0.4363], ["Ga", 1.0, 0.3333, 0.4363], ["N", 0.0, 0.5, 0.4225], ["N", 0.1667, 0.8333, 0.4225], ["N", 0.0, 0.0, 0.4225], ["N", 0.1667, 0.3333, 0.4225], ["N", 0.3333, 0.6667, 0.4225], ["N", 0.3333, 0.1667, 0.4225], ["N", 0.5, 0.5, 0.4225], ["N", 0.6667, 0.8333, 0.4225], ["N", 0.5, 0.0, 0.4225], ["N", 0.6667, 0.3333, 0.4225], ["N", 0.8333, 0.6667, 0.4225], ["N", 0.8333, 0.1667, 0.4225], ["Ga", 0.0, 0.5, 0.3804], ["Ga", 0.1667, 0.8333, 0.3804], ["Ga", 0.0, 0.0, 0.3804], ["Ga", 0.1667, 0.3333, 0.3804], ["Ga", 0.3333, 0.6667, 0.3804], ["Ga", 0.3333, 0.1667, 0.3804], ["Ga", 0.5, 0.5, 0.3804], ["Ga", 0.6667, 0.8333, 0.3804], ["Ga", 0.5, 0.0, 0.3804], ["Ga", 0.6667, 0.3333, 0.3804], ["Ga", 0.8333, 0.6667, 0.3804], ["Ga", 0.8333, 0.1667, 0.3804], ["N", 0.1667, 0.6667, 0.3666], ["N", 0.3333, 1.0, 0.3666], ["N", 0.1667, 0.1667, 0.3666], ["N", 0.3333, 0.5, 0.3666], ["N", 0.5, 0.8333, 0.3666], ["N", 0.5, 0.3333, 0.3666], ["N", 0.6667, 0.6667, 0.3666], ["N", 0.8333, 1.0, 0.3666], ["N", 0.6667, 0.1667, 0.3666], ["N", 0.8333, 0.5, 0.3666], ["N", 0.0, 0.8333, 0.3666], ["N", 1.0, 0.3333, 0.3666], ["H", 0.3333, 1.0, 0.3446], ["H", 0.1667, 0.1667, 0.3446], ["H", 0.3333, 0.5, 0.3446], ["H", 0.5, 0.8333, 0.3446], ["H", 0.6667, 0.6667, 0.3446], ["H", 0.6667, 0.1667, 0.3446], ["H", 0.8333, 0.5, 0.3446], ["H", 0.0, 0.8333, 0.3446], ["H", 1.0, 0.3333, 0.3446], ["Ga", 0.0009, 0.4941, 0.9992], ["Ga", 0.1726, 0.8295, 0.9969], ["Ga", 0.0055, 0.9973, 0.0004], ["Ga", 0.1745, 0.332, 0.0015], ["Ga", 0.3323, 0.6628, 0.999], ["Ga", 0.3376, 0.1639, 0.0013], ["Ga", 0.5031, 0.5015, 0.0015], ["Ga", 0.6758, 0.8325, 0.0006], ["Ga", 0.5054, 0.9944, 0.0001], ["Ga", 0.6657, 0.3258, 0.9998], ["Ga", 0.8348, 0.6566, 0.9994], ["Ga", 0.8359, 0.1649, 0.002], ["N", 0.1658, 0.6629, 0.013], ["N", 0.3366, 0.9941, 0.0131], ["N", 0.1703, 0.1635, 0.0147], ["N", 0.3365, 0.5006, 0.0147], ["N", 0.5036, 0.8264, 0.0131], ["N", 0.5031, 0.3336, 0.0138], ["N", 0.6732, 0.6648, 0.0144], ["N", 0.8396, 0.9999, 0.0145], ["N", 0.6676, 0.1617, 0.0146], ["N", 0.8342, 0.4916, 0.0137], ["N", 0.0036, 0.8272, 0.0116], ["N", 0.0054, 0.3313, 0.0136], ["Ga", 0.1664, 0.6664, 0.0552], ["Ga", 0.3332, 0.9981, 0.0554], ["Ga", 0.167, 0.1663, 0.0563], ["Ga", 0.3341, 0.501, 0.0562], ["Ga", 0.5005, 0.832, 0.0555], ["Ga", 0.5004, 0.3335, 0.0559], ["Ga", 0.6681, 0.6667, 0.056], ["Ga", 0.8343, 0.0001, 0.0562], ["Ga", 0.6663, 0.1661, 0.0562], ["Ga", 0.8334, 0.4987, 0.0556], ["Ga", 0.0008, 0.8322, 0.0549], ["Ga", 0.0011, 0.3338, 0.0559], ["N", 0.0, 0.5, 0.0697], ["N", 0.1667, 0.8333, 0.0697], ["N", 0.0, 0.0, 0.0697], ["N", 0.1667, 0.3333, 0.0697], ["N", 0.3333, 0.6667, 0.0697], ["N", 0.3333, 0.1667, 0.0697], ["N", 0.5, 0.5, 0.0697], ["N", 0.6667, 0.8333, 0.0697], ["N", 0.5, 0.0, 0.0697], ["N", 0.6667, 0.3333, 0.0697], ["N", 0.8333, 0.6667, 0.0697], ["N", 0.8333, 0.1667, 0.0697], ["Ga", 0.0, 0.5, 0.1118], ["Ga", 0.1667, 0.8333, 0.1118], ["Ga", 0.0, 0.0, 0.1118], ["Ga", 0.1667, 0.3333, 0.1118], ["Ga", 0.3333, 0.6667, 0.1118], ["Ga", 0.3333, 0.1667, 0.1118], ["Ga", 0.5, 0.5, 0.1118], ["Ga", 0.6667, 0.8333, 0.1118], ["Ga", 0.5, 0.0, 0.1118], ["Ga", 0.6667, 0.3333, 0.1118], ["Ga", 0.8333, 0.6667, 0.1118], ["Ga", 0.8333, 0.1667, 0.1118], ["N", 0.1667, 0.6667, 0.1256], ["N", 0.3333, 1.0, 0.1256], ["N", 0.1667, 0.1667, 0.1256], ["N", 0.3333, 0.5, 0.1256], ["N", 0.5, 0.8333, 0.1256], ["N", 0.5, 0.3333, 0.1256], ["N", 0.6667, 0.6667, 0.1256], ["N", 0.8333, 1.0, 0.1256], ["N", 0.6667, 0.1667, 0.1256], ["N", 0.8333, 0.5, 0.1256], ["N", 0.0, 0.8333, 0.1256], ["N", 1.0, 0.3333, 0.1256], ["Ga", 0.1667, 0.6667, 0.1677], ["Ga", 0.3333, 1.0, 0.1677], ["Ga", 0.1667, 0.1667, 0.1677], ["Ga", 0.3333, 0.5, 0.1677], ["Ga", 0.5, 0.8333, 0.1677], ["Ga", 0.5, 0.3333, 0.1677], ["Ga", 0.6667, 0.6667, 0.1677], ["Ga", 0.8333, 1.0, 0.1677], ["Ga", 0.6667, 0.1667, 0.1677], ["Ga", 0.8333, 0.5, 0.1677], ["Ga", 0.0, 0.8333, 0.1677], ["Ga", 1.0, 0.3333, 0.1677], ["N", 0.0, 0.5, 0.1815], ["N", 0.1667, 0.8333, 0.1815], ["N", 0.0, 0.0, 0.1815], ["N", 0.1667, 0.3333, 0.1815], ["N", 0.3333, 0.6667, 0.1815], ["N", 0.3333, 0.1667, 0.1815], ["N", 0.5, 0.5, 0.1815], ["N", 0.6667, 0.8333, 0.1815], ["N", 0.5, 0.0, 0.1815], ["N", 0.6667, 0.3333, 0.1815], ["N", 0.8333, 0.6667, 0.1815], ["N", 0.8333, 0.1667, 0.1815], ["Ga", 0.0, 0.5, 0.2236], ["Ga", 0.1667, 0.8333, 0.2236], ["Ga", 0.0, 0.0, 0.2236], ["Ga", 0.1667, 0.3333, 0.2236], ["Ga", 0.3333, 0.6667, 0.2236], ["Ga", 0.3333, 0.1667, 0.2236], ["Ga", 0.5, 0.5, 0.2236], ["Ga", 0.6667, 0.8333, 0.2236], ["Ga", 0.5, 0.0, 0.2236], ["Ga", 0.6667, 0.3333, 0.2236], ["Ga", 0.8333, 0.6667, 0.2236], ["Ga", 0.8333, 0.1667, 0.2236], ["N", 0.1667, 0.6667, 0.2374], ["N", 0.3333, 1.0, 0.2374], ["N", 0.1667, 0.1667, 0.2374], ["N", 0.3333, 0.5, 0.2374], ["N", 0.5, 0.8333, 0.2374], ["N", 0.5, 0.3333, 0.2374], ["N", 0.6667, 0.6667, 0.2374], ["N", 0.8333, 1.0, 0.2374], ["N", 0.6667, 0.1667, 0.2374], ["N", 0.8333, 0.5, 0.2374], ["N", 0.0, 0.8333, 0.2374], ["N", 1.0, 0.3333, 0.2374], ["H", 0.3333, 1.0, 0.2594], ["H", 0.1667, 0.1667, 0.2594], ["H", 0.3333, 0.5, 0.2594], ["H", 0.5, 0.8333, 0.2594], ["H", 0.6667, 0.6667, 0.2594], ["H", 0.6667, 0.1667, 0.2594], ["H", 0.8333, 0.5, 0.2594], ["H", 0.0, 0.8333, 0.2594], ["H", 1.0, 0.3333, 0.2594], ["O", 0.4912, 0.098, 0.9173], ["Ga", 0.423, 0.2211, 0.7989], ["O", 0.3148, 0.2328, 0.9144], ["O", 0.5557, 0.9728, 0.7732], ["O", 0.4493, 0.5612, 0.7778], ["O", 0.0232, 0.0202, 0.9605], ["Ga", 0.2901, 0.2327, 0.875], ["Ga", 0.973, 0.3183, 0.9321], ["Ga", 0.6561, 0.2528, 0.7031], ["O", 0.0092, 0.2087, 0.6915], ["Ga", 0.8009, 0.7128, 0.8399], ["Ga", 0.8, 0.4565, 0.936], ["Ga", 0.4032, 0.9213, 0.8069], ["O", 0.6577, 0.853, 0.6446], ["O", 0.8587, 0.1698, 0.7544], ["Ga", 0.0271, 0.7711, 0.7907], ["Ga", 0.924, 0.5857, 0.873], ["Ga", 0.1751, 0.1772, 0.9419], ["O", 0.0491, 0.6069, 0.7925], ["Ga", 0.1959, 0.6677, 0.7642], ["Ga", 0.8276, 0.5109, 0.6591], ["Ga", 0.5498, 0.6755, 0.6615], ["Ga", 0.7255, 0.11, 0.7853], ["O", 0.2514, 0.8462, 0.782], ["O", 0.3216, 0.8804, 0.6896], ["Sr", 0.4119, 0.993, 0.7373], ["Ga", 0.9627, 0.4375, 0.8126], ["O", 0.3681, 0.6371, 0.6475], ["O", 0.1689, 0.051, 0.8682], ["O", 0.3963, 0.5146, 0.9056], ["O", 0.7381, 0.8421, 0.9625], ["O", 0.911, 0.445, 0.8498], ["O", 0.3481, 0.1492, 0.7626], ["O", 0.8594, 0.4937, 0.7456], ["Sr", 0.3423, 0.474, 0.8236], ["O", 0.0544, 0.337, 0.8072], ["O", 0.3616, 0.7265, 0.7459], ["Ga", 0.1601, 0.9145, 0.8463], ["O", 0.8513, 0.6757, 0.6415], ["Ga", 0.3422, 0.5113, 0.9433], ["O", 0.2624, 0.5967, 0.8584], ["O", 0.0552, 0.8892, 0.7581], ["O", 0.5216, 0.9797, 0.9606], ["O", 0.8719, 0.333, 0.6993], ["Ga", 0.6355, 0.8525, 0.8304], ["Ga", 0.6585, 0.0143, 0.6597], ["O", 0.6238, 0.4941, 0.7512], ["Ga", 0.3672, 0.9239, 0.9356], ["Ga", 0.3519, 0.7773, 0.87], ["O", 0.6241, 0.676, 0.8239], ["Sr", 0.365, 0.382, 0.7389], ["O", 0.6515, 0.2959, 0.9604], ["Ga", 0.0321, 0.8131, 0.7228], ["O", 0.7636, 0.0303, 0.8165], ["O", 0.9832, 0.4798, 0.9589], ["Ga", 0.8663, 0.0219, 0.9433], ["O", 0.1551, 0.5185, 0.6893], ["O", 0.7835, 0.301, 0.7962], ["O", 0.5682, 0.6792, 0.6997], ["O", 0.801, 0.61, 0.9599], ["O", 0.3018, 0.8735, 0.8449], ["Ga", 0.6822, 0.6685, 0.9457], ["Ga", 0.6868, 0.856, 0.8899], ["O", 0.7005, 0.4425, 0.6911], ["O", 0.5922, 0.3905, 0.8002], ["O", 0.0165, 0.1786, 0.9223], ["O", 0.5333, 0.5165, 0.6428], ["O", 0.1342, 0.3456, 0.6427], ["Ga", 0.2298, 0.4679, 0.8855], ["O", 0.2117, 0.3428, 0.962], ["O", 0.9472, 0.4529, 0.6425], ["O", 0.4649, 0.3679, 0.8625], ["Ga", 0.7542, 0.5472, 0.7237], ["Ga", 0.5722, 0.5078, 0.8895], ["O", 0.333, 0.1603, 0.9621], ["Sr", 0.6503, 0.3032, 0.8467], ["O", 0.301, 0.6392, 0.9595], ["Ga", 0.1875, 0.7, 0.6891], ["O", 0.8267, 0.9643, 0.705], ["Ga", 0.6403, 0.6096, 0.7847], ["O", 0.6767, 0.7857, 0.761], ["Ga", 0.042, 0.2871, 0.769], ["Ga", 0.995, 0.4765, 0.7246], ["O", 0.6583, 0.3593, 0.6422], ["Ga", 0.1673, 0.0751, 0.7777], ["Ga", 0.2692, 0.4638, 0.669], ["O", 0.1241, 0.1917, 0.7568], ["O", 0.4601, 0.7856, 0.8111], ["Ga", 0.1364, 0.6389, 0.9337], ["O", 0.799, 0.8735, 0.858], ["O", 0.8248, 0.1574, 0.6436], ["O", 0.1968, 0.8175, 0.9567], ["O", 0.0865, 0.9435, 0.6928], ["O", 0.8315, 0.1585, 0.9618], ["O", 0.3514, 0.1721, 0.6423], ["O", 0.8046, 0.2948, 0.9172], ["Ga", 0.4771, 0.2485, 0.934], ["O", 0.8417, 0.7306, 0.716], ["O", 0.1789, 0.3096, 0.8657], ["Ga", 0.3617, 0.0222, 0.6627], ["O", 0.8332, 0.6793, 0.8003], ["O", 0.2923, 0.7816, 0.9083], ["O", 0.991, 0.75, 0.8525], ["O", 0.11, 0.4587, 0.7505], ["O", 0.0916, 0.9425, 0.8109], ["O", 0.2632, 0.2218, 0.8102], ["Ga", 0.8413, 0.1373, 0.7153], ["Ga", 0.9704, 0.3187, 0.664], ["O", 0.3608, 0.3824, 0.6853], ["O", 0.5086, 0.5434, 0.9621], ["Ga", 0.0198, 0.8218, 0.6586], ["O", 0.6652, 0.0805, 0.6966], ["O", 0.4751, 0.1838, 0.6879], ["O", 0.1911, 0.8769, 0.641], ["O", 0.5045, 0.007, 0.642], ["O", 0.5451, 0.8461, 0.8671], ["O", 0.0046, 0.6662, 0.6799], ["O", 0.6198, 0.4191, 0.918], ["O", 0.1336, 0.4743, 0.9172], ["O", 0.7271, 0.9949, 0.9163], ["O", 0.1088, 0.6888, 0.7284], ["Ga", 0.9929, 0.0392, 0.6827], ["Ga", 0.4842, 0.3359, 0.6638], ["Sr", 0.0063, 0.1112, 0.838], ["Ga", 0.698, 0.3702, 0.7694], ["O", 0.6688, 0.6949, 0.9072], ["Ga", 0.498, 0.7571, 0.7715], ["Ga", 0.7145, 0.7945, 0.7226], ["O", 0.9595, 0.5922, 0.9119], ["O", 0.6265, 0.2313, 0.7418], ["Ga", 0.6656, 0.1257, 0.9356], ["O", 0.4805, 0.1087, 0.8166], ["O", 0.9843, 0.971, 0.6453], ["O", 0.7391, 0.5584, 0.8658]]}, "structure_after_r2scan": {"lattice_angstrom": [[9.567, 5.524, 0.0], [-9.567, 5.524, 0.0], [0.0, 0.0, 46.451]], "sites_fractional": [["Ga", 0.9938, 0.4974, 0.6042], ["Ga", 0.1704, 0.839, 0.6025], ["Ga", 0.9982, 0.0016, 0.6054], ["Ga", 0.1624, 0.3349, 0.6038], ["Ga", 0.3372, 0.6638, 0.6067], ["Ga", 0.333, 0.1688, 0.6033], ["Ga", 0.5038, 0.5027, 0.6036], ["Ga", 0.668, 0.841, 0.6039], ["Ga", 0.4986, 0.0025, 0.6026], ["Ga", 0.6635, 0.3357, 0.6039], ["Ga", 0.8328, 0.6703, 0.6019], ["Ga", 0.8332, 0.1712, 0.6041], ["N", 0.1683, 0.6656, 0.5927], ["N", 0.3352, 0.004, 0.5888], ["N", 0.1637, 0.1677, 0.5912], ["N", 0.3334, 0.4989, 0.5906], ["N", 0.4972, 0.8329, 0.5907], ["N", 0.4984, 0.3358, 0.5893], ["N", 0.6669, 0.674, 0.59], ["N", 0.8343, 0.0045, 0.5906], ["N", 0.6667, 0.1698, 0.5902], ["N", 0.8318, 0.5024, 0.5894], ["N", 0.0014, 0.8379, 0.5897], ["N", 0.9973, 0.3347, 0.5895], ["Ga", 0.1673, 0.666, 0.5492], ["Ga", 0.334, 0.0009, 0.5475], ["Ga", 0.166, 0.1666, 0.5487], ["Ga", 0.3333, 0.4999, 0.5486], ["Ga", 0.4991, 0.8326, 0.5485], ["Ga", 0.5, 0.3337, 0.5479], ["Ga", 0.6665, 0.6677, 0.548], ["Ga", 0.8338, 0.0007, 0.5484], ["Ga", 0.667, 0.1675, 0.5482], ["Ga", 0.8331, 0.4999, 0.5479], ["Ga", 0.0003, 0.8345, 0.548], ["Ga", 0.9994, 0.3333, 0.548], ["N", 0.0, 0.5, 0.5343], ["N", 0.1667, 0.8333, 0.5343], ["N", 0.0, 0.0, 0.5343], ["N", 0.1667, 0.3333, 0.5343], ["N", 0.3333, 0.6667, 0.5343], ["N", 0.3333, 0.1667, 0.5343], ["N", 0.5, 0.5, 0.5343], ["N", 0.6667, 0.8333, 0.5343], ["N", 0.5, 0.0, 0.5343], ["N", 0.6667, 0.3333, 0.5343], ["N", 0.8333, 0.6667, 0.5343], ["N", 0.8333, 0.1667, 0.5343], ["Ga", 0.0, 0.5, 0.4922], ["Ga", 0.1667, 0.8333, 0.4922], ["Ga", 0.0, 0.0, 0.4922], ["Ga", 0.1667, 0.3333, 0.4922], ["Ga", 0.3333, 0.6667, 0.4922], ["Ga", 0.3333, 0.1667, 0.4922], ["Ga", 0.5, 0.5, 0.4922], ["Ga", 0.6667, 0.8333, 0.4922], ["Ga", 0.5, 0.0, 0.4922], ["Ga", 0.6667, 0.3333, 0.4922], ["Ga", 0.8333, 0.6667, 0.4922], ["Ga", 0.8333, 0.1667, 0.4922], ["N", 0.1667, 0.6667, 0.4784], ["N", 0.3333, 1.0, 0.4784], ["N", 0.1667, 0.1667, 0.4784], ["N", 0.3333, 0.5, 0.4784], ["N", 0.5, 0.8333, 0.4784], ["N", 0.5, 0.3333, 0.4784], ["N", 0.6667, 0.6667, 0.4784], ["N", 0.8333, 1.0, 0.4784], ["N", 0.6667, 0.1667, 0.4784], ["N", 0.8333, 0.5, 0.4784], ["N", 0.0, 0.8333, 0.4784], ["N", 1.0, 0.3333, 0.4784], ["Ga", 0.1667, 0.6667, 0.4363], ["Ga", 0.3333, 1.0, 0.4363], ["Ga", 0.1667, 0.1667, 0.4363], ["Ga", 0.3333, 0.5, 0.4363], ["Ga", 0.5, 0.8333, 0.4363], ["Ga", 0.5, 0.3333, 0.4363], ["Ga", 0.6667, 0.6667, 0.4363], ["Ga", 0.8333, 1.0, 0.4363], ["Ga", 0.6667, 0.1667, 0.4363], ["Ga", 0.8333, 0.5, 0.4363], ["Ga", 0.0, 0.8333, 0.4363], ["Ga", 1.0, 0.3333, 0.4363], ["N", 0.0, 0.5, 0.4225], ["N", 0.1667, 0.8333, 0.4225], ["N", 0.0, 0.0, 0.4225], ["N", 0.1667, 0.3333, 0.4225], ["N", 0.3333, 0.6667, 0.4225], ["N", 0.3333, 0.1667, 0.4225], ["N", 0.5, 0.5, 0.4225], ["N", 0.6667, 0.8333, 0.4225], ["N", 0.5, 0.0, 0.4225], ["N", 0.6667, 0.3333, 0.4225], ["N", 0.8333, 0.6667, 0.4225], ["N", 0.8333, 0.1667, 0.4225], ["Ga", 0.0, 0.5, 0.3804], ["Ga", 0.1667, 0.8333, 0.3804], ["Ga", 0.0, 0.0, 0.3804], ["Ga", 0.1667, 0.3333, 0.3804], ["Ga", 0.3333, 0.6667, 0.3804], ["Ga", 0.3333, 0.1667, 0.3804], ["Ga", 0.5, 0.5, 0.3804], ["Ga", 0.6667, 0.8333, 0.3804], ["Ga", 0.5, 0.0, 0.3804], ["Ga", 0.6667, 0.3333, 0.3804], ["Ga", 0.8333, 0.6667, 0.3804], ["Ga", 0.8333, 0.1667, 0.3804], ["N", 0.1667, 0.6667, 0.3666], ["N", 0.3333, 1.0, 0.3666], ["N", 0.1667, 0.1667, 0.3666], ["N", 0.3333, 0.5, 0.3666], ["N", 0.5, 0.8333, 0.3666], ["N", 0.5, 0.3333, 0.3666], ["N", 0.6667, 0.6667, 0.3666], ["N", 0.8333, 1.0, 0.3666], ["N", 0.6667, 0.1667, 0.3666], ["N", 0.8333, 0.5, 0.3666], ["N", 0.0, 0.8333, 0.3666], ["N", 1.0, 0.3333, 0.3666], ["H", 0.3333, 1.0, 0.3446], ["H", 0.1667, 0.1667, 0.3446], ["H", 0.3333, 0.5, 0.3446], ["H", 0.5, 0.8333, 0.3446], ["H", 0.6667, 0.6667, 0.3446], ["H", 0.6667, 0.1667, 0.3446], ["H", 0.8333, 0.5, 0.3446], ["H", 0.0, 0.8333, 0.3446], ["H", 1.0, 0.3333, 0.3446], ["Ga", 0.9987, 0.4962, 0.9993], ["Ga", 0.1694, 0.8304, 0.9973], ["Ga", 0.0025, 0.9987, 0.0003], ["Ga", 0.172, 0.3334, 0.0015], ["Ga", 0.3303, 0.6642, 0.9991], ["Ga", 0.3349, 0.1653, 0.0011], ["Ga", 0.5006, 0.5029, 0.0014], ["Ga", 0.6733, 0.834, 0.0008], ["Ga", 0.5025, 0.9956, 0.0002], ["Ga", 0.663, 0.327, 0.9998], ["Ga", 0.8314, 0.6576, 0.9992], ["Ga", 0.8332, 0.1663, 0.0022], ["N", 0.164, 0.6643, 0.0133], ["N", 0.3342, 0.9957, 0.0132], ["N", 0.1679, 0.1646, 0.0147], ["N", 0.3344, 0.5015, 0.0148], ["N", 0.5017, 0.8281, 0.0132], ["N", 0.5008, 0.3349, 0.0138], ["N", 0.6708, 0.6662, 0.0144], ["N", 0.8373, 0.0012, 0.0147], ["N", 0.6651, 0.1631, 0.0147], ["N", 0.8316, 0.4932, 0.0137], ["N", 0.0006, 0.8283, 0.0116], ["N", 0.0032, 0.3329, 0.0136], ["Ga", 0.1663, 0.6666, 0.0553], ["Ga", 0.333, 0.9987, 0.0554], ["Ga", 0.1667, 0.1665, 0.0562], ["Ga", 0.3336, 0.5008, 0.0563], ["Ga", 0.5, 0.8322, 0.0555], ["Ga", 0.5004, 0.3338, 0.0559], ["Ga", 0.6676, 0.6668, 0.056], ["Ga", 0.834, 0.0001, 0.0563], ["Ga", 0.666, 0.1663, 0.0562], ["Ga", 0.8331, 0.4991, 0.0556], ["Ga", 0.0004, 0.8322, 0.0549], ["Ga", 0.0008, 0.334, 0.0558], ["N", 0.0, 0.5, 0.0697], ["N", 0.1667, 0.8333, 0.0697], ["N", 0.0, 0.0, 0.0697], ["N", 0.1667, 0.3333, 0.0697], ["N", 0.3333, 0.6667, 0.0697], ["N", 0.3333, 0.1667, 0.0697], ["N", 0.5, 0.5, 0.0697], ["N", 0.6667, 0.8333, 0.0697], ["N", 0.5, 0.0, 0.0697], ["N", 0.6667, 0.3333, 0.0697], ["N", 0.8333, 0.6667, 0.0697], ["N", 0.8333, 0.1667, 0.0697], ["Ga", 0.0, 0.5, 0.1118], ["Ga", 0.1667, 0.8333, 0.1118], ["Ga", 0.0, 0.0, 0.1118], ["Ga", 0.1667, 0.3333, 0.1118], ["Ga", 0.3333, 0.6667, 0.1118], ["Ga", 0.3333, 0.1667, 0.1118], ["Ga", 0.5, 0.5, 0.1118], ["Ga", 0.6667, 0.8333, 0.1118], ["Ga", 0.5, 0.0, 0.1118], ["Ga", 0.6667, 0.3333, 0.1118], ["Ga", 0.8333, 0.6667, 0.1118], ["Ga", 0.8333, 0.1667, 0.1118], ["N", 0.1667, 0.6667, 0.1256], ["N", 0.3333, 1.0, 0.1256], ["N", 0.1667, 0.1667, 0.1256], ["N", 0.3333, 0.5, 0.1256], ["N", 0.5, 0.8333, 0.1256], ["N", 0.5, 0.3333, 0.1256], ["N", 0.6667, 0.6667, 0.1256], ["N", 0.8333, 1.0, 0.1256], ["N", 0.6667, 0.1667, 0.1256], ["N", 0.8333, 0.5, 0.1256], ["N", 0.0, 0.8333, 0.1256], ["N", 1.0, 0.3333, 0.1256], ["Ga", 0.1667, 0.6667, 0.1677], ["Ga", 0.3333, 1.0, 0.1677], ["Ga", 0.1667, 0.1667, 0.1677], ["Ga", 0.3333, 0.5, 0.1677], ["Ga", 0.5, 0.8333, 0.1677], ["Ga", 0.5, 0.3333, 0.1677], ["Ga", 0.6667, 0.6667, 0.1677], ["Ga", 0.8333, 1.0, 0.1677], ["Ga", 0.6667, 0.1667, 0.1677], ["Ga", 0.8333, 0.5, 0.1677], ["Ga", 0.0, 0.8333, 0.1677], ["Ga", 1.0, 0.3333, 0.1677], ["N", 0.0, 0.5, 0.1815], ["N", 0.1667, 0.8333, 0.1815], ["N", 0.0, 0.0, 0.1815], ["N", 0.1667, 0.3333, 0.1815], ["N", 0.3333, 0.6667, 0.1815], ["N", 0.3333, 0.1667, 0.1815], ["N", 0.5, 0.5, 0.1815], ["N", 0.6667, 0.8333, 0.1815], ["N", 0.5, 0.0, 0.1815], ["N", 0.6667, 0.3333, 0.1815], ["N", 0.8333, 0.6667, 0.1815], ["N", 0.8333, 0.1667, 0.1815], ["Ga", 0.0, 0.5, 0.2236], ["Ga", 0.1667, 0.8333, 0.2236], ["Ga", 0.0, 0.0, 0.2236], ["Ga", 0.1667, 0.3333, 0.2236], ["Ga", 0.3333, 0.6667, 0.2236], ["Ga", 0.3333, 0.1667, 0.2236], ["Ga", 0.5, 0.5, 0.2236], ["Ga", 0.6667, 0.8333, 0.2236], ["Ga", 0.5, 0.0, 0.2236], ["Ga", 0.6667, 0.3333, 0.2236], ["Ga", 0.8333, 0.6667, 0.2236], ["Ga", 0.8333, 0.1667, 0.2236], ["N", 0.1667, 0.6667, 0.2374], ["N", 0.3333, 1.0, 0.2374], ["N", 0.1667, 0.1667, 0.2374], ["N", 0.3333, 0.5, 0.2374], ["N", 0.5, 0.8333, 0.2374], ["N", 0.5, 0.3333, 0.2374], ["N", 0.6667, 0.6667, 0.2374], ["N", 0.8333, 1.0, 0.2374], ["N", 0.6667, 0.1667, 0.2374], ["N", 0.8333, 0.5, 0.2374], ["N", 0.0, 0.8333, 0.2374], ["N", 1.0, 0.3333, 0.2374], ["H", 0.3333, 1.0, 0.2594], ["H", 0.1667, 0.1667, 0.2594], ["H", 0.3333, 0.5, 0.2594], ["H", 0.5, 0.8333, 0.2594], ["H", 0.6667, 0.6667, 0.2594], ["H", 0.6667, 0.1667, 0.2594], ["H", 0.8333, 0.5, 0.2594], ["H", 0.0, 0.8333, 0.2594], ["H", 1.0, 0.3333, 0.2594], ["O", 0.4811, 0.0989, 0.9176], ["Ga", 0.4003, 0.2228, 0.7995], ["O", 0.3022, 0.2317, 0.914], ["O", 0.5376, 0.9765, 0.7733], ["O", 0.4299, 0.5668, 0.7783], ["O", 0.0151, 0.0237, 0.9606], ["Ga", 0.2726, 0.2337, 0.8748], ["Ga", 0.9644, 0.3222, 0.9326], ["Ga", 0.6478, 0.2533, 0.7039], ["O", 0.0028, 0.2122, 0.6922], ["Ga", 0.7821, 0.715, 0.8401], ["Ga", 0.7874, 0.4568, 0.9359], ["Ga", 0.386, 0.9257, 0.8071], ["O", 0.658, 0.8584, 0.6447], ["O", 0.8419, 0.175, 0.7549], ["Ga", 0.0044, 0.77, 0.7907], ["Ga", 0.906, 0.5887, 0.8733], ["Ga", 0.1653, 0.1795, 0.9418], ["O", 0.032, 0.61, 0.7934], ["Ga", 0.1812, 0.6725, 0.7653], ["Ga", 0.8219, 0.5132, 0.66], ["Ga", 0.5486, 0.6803, 0.6612], ["Ga", 0.7068, 0.1143, 0.7855], ["O", 0.2353, 0.8504, 0.7821], ["O", 0.3063, 0.876, 0.6904], ["Sr", 0.3933, 0.9978, 0.7375], ["Ga", 0.9437, 0.44, 0.8132], ["O", 0.3688, 0.6397, 0.6464], ["O", 0.15, 0.0526, 0.8681], ["O", 0.3846, 0.5157, 0.9058], ["O", 0.7309, 0.8447, 0.9624], ["O", 0.8933, 0.4479, 0.8503], ["O", 0.3277, 0.1524, 0.763], ["O", 0.8339, 0.501, 0.748], ["Sr", 0.3249, 0.4755, 0.8239], ["O", 0.0357, 0.3396, 0.8082], ["O", 0.344, 0.7287, 0.7461], ["Ga", 0.1404, 0.9157, 0.8463], ["O", 0.848, 0.6777, 0.6415], ["Ga", 0.3361, 0.5146, 0.9437], ["O", 0.25, 0.6002, 0.8589], ["O", 0.035, 0.8861, 0.7579], ["O", 0.5133, 0.9815, 0.9607], ["O", 0.8648, 0.3415, 0.7011], ["Ga", 0.6183, 0.8569, 0.8308], ["Ga", 0.6592, 0.021, 0.6601], ["O", 0.5972, 0.4948, 0.7515], ["Ga", 0.3583, 0.9242, 0.9359], ["Ga", 0.3365, 0.7811, 0.8699], ["O", 0.6057, 0.6798, 0.8243], ["Sr", 0.3408, 0.3863, 0.7391], ["O", 0.6442, 0.2972, 0.9604], ["Ga", 0.0122, 0.8074, 0.7227], ["O", 0.7449, 0.0347, 0.8167], ["O", 0.9766, 0.4834, 0.9592], ["Ga", 0.8572, 0.0249, 0.9432], ["O", 0.1513, 0.5156, 0.6873], ["O", 0.7641, 0.3047, 0.7968], ["O", 0.5558, 0.6863, 0.6995], ["O", 0.7917, 0.6107, 0.9599], ["O", 0.2834, 0.8763, 0.8452], ["Ga", 0.6747, 0.6714, 0.9456], ["Ga", 0.6724, 0.8589, 0.8902], ["O", 0.6864, 0.442, 0.6914], ["O", 0.5692, 0.3925, 0.8009], ["O", 0.0067, 0.1822, 0.9227], ["O", 0.5317, 0.5192, 0.6431], ["O", 0.1336, 0.3473, 0.6427], ["Ga", 0.2177, 0.4718, 0.8859], ["O", 0.2049, 0.3453, 0.9619], ["O", 0.9451, 0.4585, 0.6431], ["O", 0.4479, 0.3688, 0.8627], ["Ga", 0.7263, 0.5455, 0.724], ["Ga", 0.556, 0.5088, 0.8897], ["O", 0.3252, 0.1629, 0.9621], ["Sr", 0.6321, 0.3056, 0.8466], ["O", 0.2985, 0.6434, 0.9599], ["Ga", 0.1748, 0.6933, 0.6909], ["O", 0.819, 0.9682, 0.7055], ["Ga", 0.62, 0.6134, 0.785], ["O", 0.66, 0.7898, 0.7612], ["Ga", 0.0238, 0.2881, 0.7703], ["Ga", 0.9656, 0.4763, 0.7292], ["O", 0.6561, 0.3606, 0.6425], ["Ga", 0.1457, 0.0725, 0.7776], ["Ga", 0.2719, 0.4682, 0.6681], ["O", 0.1016, 0.19, 0.7574], ["O", 0.443, 0.7906, 0.8117], ["Ga", 0.1224, 0.6416, 0.9334], ["O", 0.7827, 0.8771, 0.858], ["O", 0.8253, 0.1652, 0.6444], ["O", 0.1881, 0.8182, 0.957], ["O", 0.0719, 0.9419, 0.6935], ["O", 0.8237, 0.1609, 0.9622], ["O", 0.3505, 0.173, 0.6424], ["O", 0.7959, 0.2977, 0.9177], ["Ga", 0.4648, 0.2487, 0.9335], ["O", 0.8224, 0.7285, 0.7161], ["O", 0.1627, 0.3123, 0.8664], ["Ga", 0.3561, 0.0194, 0.6631], ["O", 0.8124, 0.6792, 0.8006], ["O", 0.2785, 0.7832, 0.9084], ["O", 0.9715, 0.7532, 0.8532], ["O", 0.0912, 0.4599, 0.7518], ["O", 0.0706, 0.942, 0.8108], ["O", 0.2408, 0.222, 0.8109], ["Ga", 0.8363, 0.1424, 0.7159], ["Ga", 0.9779, 0.3345, 0.6658], ["O", 0.3585, 0.3839, 0.6855], ["O", 0.5025, 0.5452, 0.9622], ["Ga", 0.0151, 0.8244, 0.659], ["O", 0.6615, 0.0857, 0.697], ["O", 0.4674, 0.18, 0.6883], ["O", 0.1852, 0.8788, 0.6412], ["O", 0.5008, 0.0065, 0.6426], ["O", 0.5302, 0.8519, 0.8678], ["O", 0.9942, 0.6669, 0.6809], ["O", 0.6069, 0.4197, 0.9179], ["O", 0.1231, 0.4791, 0.9176], ["O", 0.716, 0.9981, 0.9167], ["O", 0.0889, 0.6831, 0.7294], ["Ga", 0.9825, 0.0411, 0.6825], ["Ga", 0.4813, 0.336, 0.6646], ["Sr", 0.9889, 0.1152, 0.838], ["Ga", 0.6731, 0.3714, 0.7705], ["O", 0.6558, 0.6979, 0.9074], ["Ga", 0.4812, 0.7625, 0.7718], ["Ga", 0.7011, 0.7991, 0.7229], ["O", 0.9448, 0.5944, 0.9121], ["O", 0.6103, 0.235, 0.7424], ["Ga", 0.6566, 0.1291, 0.936], ["O", 0.4608, 0.1121, 0.8168], ["O", 0.9803, 0.9738, 0.6453], ["O", 0.7211, 0.5601, 0.8659]]}, "definitions": "The barrier for holes is the channel's valence edge less the insulator's, and that for electrons is the insulator's conduction edge less the channel's. By our own rule, the glass's valence edge passes over one filled level for every 20 anions, which in oxides usually puts it 0.2 to 0.7 eV under the highest, and with nitrogen can put it further. Its conduction edge passes over up to as many empty levels that are spread over fewer than ten atoms.", "run_times": ["r²SCAN and HSE06 on the channel's crystal (4 atoms): 11 s on 16 vCPUs (Intel Xeon).", "melt, quench and vibrations of the glass with PET-MAD, 6 runs (120 atoms): 3,302 to 3,759 s each on 4 vCPUs (AMD EPYC).", "r²SCAN relaxation of the glass in the DFT code, 6 runs (120 atoms): 122 to 417 s each on 16 vCPUs (AMD EPYC, Intel Xeon).", "levels of the glass in the DFT code, once with HSE06 and twice with dielectric-dependent PBE0, 6 runs (120 atoms): 398 to 7,417 s each on 16 vCPUs (AMD EPYC, Intel Xeon).", "melt and quench of the insulator on the channel with PET-MAD, 10 runs (302 atoms): 1,007 to 2,652 s each on 16 vCPUs (AMD EPYC, Intel Xeon).", "r²SCAN relaxation of the stack in the DFT code, 10 runs (392 atoms): 296 to 719 s each on 16 vCPUs (AMD EPYC, Intel Xeon)."]}